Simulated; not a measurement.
{"formula": "CaPdCuAl", "space_group": "R3m", "property": "relaxed structure and formation energy", "method": {"name": "r²SCAN", "program": "dft", "known_error": "On alloys and other crystals with few anions or none in our tests, it missed measured formation enthalpies by 0.05 eV per atom and volumes by 1.5% on average. Its competing phases and elements may have used any of our builds. Put on one zero, their energies agreed within 0.13 meV per atom in nine of ten, but about one magnetic run in fifty ended in another state."}, "notes": ["A learned potential took the relaxation's first steps, and DFT finished it. No distortion of lower symmetry was looked for, except any that an order of spins or orbitals brings, so the crystal may be unstable against one.", "The hull is built from a list of measured and predicted phases of these elements, in the same method. Most of those were relaxed by a learned potential and then loosely by DFT, which in a few left the potential's cell as it was.", "In our tests the cohesive energies of 22 transition metals missed by 0.4 eV per atom on average, and a compound carries its elements' errors in proportion.", "The states at the Fermi level are averaged over about 0.1 eV.", "Our list of phases has no other structure of this formula, so none was compared."], "values": {"formation_energy_eV_per_atom": -0.537, "energy_above_hull_meV_per_atom": 53, "cohesive_energy_eV_per_atom": 3.95, "band_gap_eV": 0.0, "states_at_fermi_level_per_eV_per_atom": 0.48, "unenhanced_sommerfeld_coefficient_mJ_per_K2_per_mol_of_atoms": 1.14, "density_g_per_cm3": 4.93, "volume_Å3_per_atom": 19.97, "magnetic_order": "none", "dimensions_of_bonding": 3, "is_polar": true, "nearest_neighbours_Å": {"Pd–Al": 2.51, "Cu–Al": 2.53, "Ca–Cu": 2.89}, "neighbours": {"Ca": "4 Cu (1 at 2.89 and 3 at 3.25 Å), 4 Pd (1 at 2.92 and 3 at 3.23 Å) and 6 Al (3 at 3.47 and 3 at 3.57 Å)", "Pd": "3 Al at 2.51 Å, 3 Cu at 2.62 Å and 4 Ca (1 at 2.92 and 3 at 3.23 Å)", "Cu": "3 Al at 2.53 Å, 3 Pd at 2.62 Å and 4 Ca (1 at 2.89 and 3 at 3.25 Å)", "Al": "3 Pd at 2.51 Å, 3 Cu at 2.53 Å and 6 Ca (3 at 3.47 and 3 at 3.57 Å) [distorted icosahedron]"}, "lowest_mixture_of_other_formulas": [{"formula": "Ca2Pd2Al", "space_group": "C2/c", "share_of_atoms": 0.38, "formation_energy_eV_per_atom": -0.787, "structure_is_from": "the Materials Project"}, {"formula": "CaPd2Al3", "space_group": "P6/mmm", "share_of_atoms": 0.293, "formation_energy_eV_per_atom": -0.808}, {"formula": "CaCu5", "space_group": "P6/mmm", "share_of_atoms": 0.261, "formation_energy_eV_per_atom": -0.115, "structure_is_from": "the Materials Project"}, {"formula": "CaCu6Al5", "space_group": "Fddd", "share_of_atoms": 0.065, "formation_energy_eV_per_atom": -0.342, "structure_is_by_analogy": true}], "energy_above_that_mixture_meV_per_atom": 53}, "structure": {"cell": {"a": 4.305, "c": 14.929}, "sites": [["Ca", "3a", 0, 0, 0], ["Pd", "3a", 0, 0, 0.1956], ["Cu", "3a", 0, 0, 0.8066], ["Al", "3a", 0, 0, 0.5047]], "relaxed_in": "r²SCAN", "before_relaxation": {"source": "a calculated one from the Alexandria database", "space_group": "R3m", "cell": {"a": 4.326, "c": 15.048}, "sites": [["Ca", "3a", 0, 0, 0], ["Pd", "3a", 0, 0, 0.1977], ["Cu", "3a", 0, 0, 0.8034], ["Al", "3a", 0, 0, 0.5042]]}}, "notes_on_the_results": {"notes": ["The formation energy is relative to fcc Ca, fcc Pd (ferromagnetic in r²SCAN, unlike the real metal; the moments lower that metal by about 10 meV per Pd atom), fcc Cu and fcc Al.", "No lower state came from starting with parallel spins."]}, "run_times": {"relaxation_and_ground_state": ["The learned potential PET-MAD, first guess at the structure, which DFT may not use (4 atoms): 12 s on 4 vCPUs (AMD EPYC).", "r²SCAN single point, 4 runs (4 atoms): from 6 s (128 k-points, spin-polarised) to 10 s (448 k-points, spin-polarised, light settings) on 4 vCPUs (AMD EPYC), summing to 34 s.", "r²SCAN relaxation (4 atoms, 675 k-points, 5 steps): 16 s on 4 vCPUs (AMD EPYC).", "r²SCAN relaxation (4 atoms, 3,125 k-points, 5 steps): 15 s on 16 vCPUs (AMD EPYC).", "r²SCAN single point with band energies (4 atoms, 675 k-points, bands at 292 k-points): 22 s on 4 vCPUs (AMD EPYC).", "Together these used 9.6 vCPU-minutes."]}}